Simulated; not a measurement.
{"formula": "PdPtP", "space_group": "Pnma", "property": "optical response and colour of a metal", "method": {"name": "r²SCAN", "program": "dft", "known_error": "In our tests on 21 metals, its reflectance near 633 nm missed the measured one by 4 percentage points in the median, but by 19 to 28 in copper, TiN and AuAl₂, and in an earlier test by 38 in VN."}, "notes": ["The spectrum is that of independent particles, without local fields or spin–orbit coupling. The free electrons' damping isn't calculated, but taken as 0.1 eV. The transitions between bands are smeared by 0.1 eV, and their lifetimes, which would smooth peaks and dips, are left out.", "A reflectance is a flat surface's at normal incidence, and the colour is that of its mirror reflection in daylight. They and ε are means over polarisations. The film is free-standing and has that mean ε, and the sunlight is AM1.5G. The sphere is far smaller than the wavelength, and a value for a range is a mean over photon energy.", "The lowest plasmon is taken as the first energy at which ε₁ rises through zero with an ε₂ under 2, or under 5 if that zero is sharp. The strongest peak of energy loss can lie far higher. Over 8 eV ε₁ often grazes zero, so the plasmon can be many eV wide, and another zero could have counted. Its energy hasn't been tested against measurement."], "structure": {"cell": {"a": 7.843, "b": 3.336, "c": 6.917}, "sites": [["Pd", "4c", 0.0381, 0.25, 0.1615], ["Pt", "4c", 0.1463, 0.25, 0.5495], ["P", "4c", 0.2068, 0.25, 0.88]], "relaxed_in": "r²SCAN", "starting_structure": "a calculated one from the Alexandria database"}, "values": {"unscreened_plasma_energy_of_free_electrons_eV": 3.41, "least_unscreened_plasma_energy_over_polarisations_eV": 3.36, "polarisation_of_plasmon_and_onset": "none, as they are those of the mean ε", "lowest_plasmon_eV": 18.89, "interband_onset_eV": null, "reflectance_percent": {"450 nm": 52, "550 nm": 53, "633 nm": 59, "650 nm": 60}, "permittivity_at_633_nm": {"ε1": -3.8, "ε2": 22}, "interband_ε2": {"0.5 eV": 101, "0.75 eV": 52, "1 eV": 32, "1.25 eV": 28, "1.5 eV": 29, "2 eV": 20, "3 eV": 15, "5 eV": 9.1}, "plasmonic_quality_−ε1/ε2_at_633_nm": 0.18, "colour_CIELAB": {"L*": 78, "a*": 3, "b*": 2, "C*": 4}, "sunlight_absorbed_by_an_opaque_piece_percent": 41, "daylight_through_a_10_nm_film_percent": 24, "width_of_hyperbolic_range_eV": 0.0, "absorption_of_a_small_sphere_in_water_um2_per_um3": {"400 to 700 nm": 15, "700 to 1350 nm": 4.6}, "mean_interband_ε2_from_800_to_2500_nm": 43}, "ground_state": {"method": "r²SCAN", "program": "dft", "energy_above_hull_meV_per_atom": 102, "magnetic_order": "none"}, "notes_on_the_results": {"notes": ["The free electrons' plasma energy is 3.41 eV (3.5 along a, 3.4 along b and 3.4 along c). The mean ε₁ first rises through zero at 1.22 eV, but with an ε₂ of 29 that is too damped to count as a plasmon. The lowest zero that is sharp, or has little loss, is the plasmon at 18.89 eV.", "The mean ε₂ of the transitions between bands is already over 1 at 0.3 eV, the lowest energy that is looked at, so no onset is given. A clear window, in which it stays under 1 just above the plasmon, is looked for only where the plasmon lies under 5 eV.", "At 633 nm, depending on the polarisation, it reflects 59% along a, 60% along b and 57% along c, a contrast of 2 points by the unrounded values.", "The absorption of a small sphere of it in water has no strong, clear peak between 0.5 and 5 eV, but rises to 49 μm² per μm³ by 5 eV. The sphere's plasmon needs ε₁ near −3.5 and a small ε₂.", "From 4.99 eV to 6.55 eV, ε₁ is negative for one polarisation and positive for another, and that is the widest of several such stretches. But to count as hyperbolic it has to be larger in size than ε₂ in both, and no such range is 0.05 eV wide. Within that stretch it comes nearest at 5.97 eV, where ε is −1.5 + 5.4i along a, 1.6 + 5.8i along b and 1.2 + 8.3i along c."]}, "run_times": {"this_property": ["r²SCAN single point with independent-particle optics (12 atoms, 360 k-points, 180-point k-mesh for the optics, 180 bands, k·p interpolation between the k-points): 4.1 min on 4 vCPUs (Intel Xeon)."]}}